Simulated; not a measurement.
{"formula": "LaNiO3", "space_group": "I4/mcm", "property": "relaxed structure and formation energy", "method": {"name": "r²SCAN+U (U = 2.4 eV on Ni)", "program": "dft", "known_error": "On oxides and halides with a U in our tests, it missed measured formation enthalpies by 0.03 eV per atom and volumes by 1% on average. Its competing phases and elements may have used any of our builds. Put on one zero, their energies agreed within 0.13 meV per atom in nine of ten, but about one magnetic run in fifty ended in another state."}, "notes": ["The hull is built from a list of measured and predicted phases of these elements, in the same method. Most of those were relaxed by a learned potential and then loosely by DFT, which in a few left the potential's cell as it was.", "The energies of the metals with a U, and of O₂, F₂ and Cl₂, each have a shift that is fitted to measured formation enthalpies.", "The states at the Fermi level are averaged over about 0.1 eV.", "A label such as O1 counts that element's sites, in the structure's order.", "The formation energy is relative to double hcp La, Ni's fitted energy and O₂'s fitted energy.", "r²SCAN+U can choose the wrong magnetic order, or give one to a crystal that really has none."], "caution": "Some of these results are doubtful; see the notes after them.", "structure": {"cell": {"a": 5.402, "c": 7.774}, "sites": [["La", "4b", 0, 0.5, 0.25], ["Ni", "4c", 0, 0, 0], ["O", "4a", 0, 0, 0.25], ["O", "8h", 0.2069, 0.7069, 0]], "relaxed_in": "r²SCAN+U (U = 2.4 eV on Ni)", "before_relaxation": {"source": "a calculated one from the Open Quantum Materials Database", "space_group": "Fmmm", "cell": {"a": 7.51, "b": 7.625, "c": 7.758}, "sites": [["La", "8i", 0, 0, 0.2503], ["Ni", "8e", 0.25, 0.25, 0], ["O", "8f", 0.25, 0.25, 0.25], ["O", "8g", 0.2061, 0, 0], ["O", "8h", 0, 0.295, 0]]}}, "values": {"formation_energy_eV_per_atom": -2.475, "energy_above_hull_meV_per_atom": 0, "band_gap_eV": 0.0, "states_at_fermi_level_per_eV_per_atom": 0.12, "unenhanced_sommerfeld_coefficient_mJ_per_K2_per_mol_of_atoms": 0.28, "density_g_per_cm3": 7.19, "volume_Å3_per_atom": 11.34, "magnetic_order": "ferromagnetic", "kind_of_order_is_decided_in_this_method": true, "net_moment_μB_per_formula_unit": 1.0, "dimensions_of_bonding": 3, "is_polar": false, "nearest_neighbours_Å": {"Ni–O": 1.94, "La–O": 2.5}, "neighbours": {"La": "12 O (4 at 2.50, 4 at 2.70 and 4 at 2.97 Å) [LaO₁₂ cuboctahedron]", "Ni": "6 O at 1.94 Å [NiO₆ octahedron]", "O1": "2 Ni at 1.94 Å (180° apart) and 4 La at 2.70 Å", "O2": "2 Ni at 1.94 Å (160° apart) and 4 La (2 at 2.50 and 2 at 2.97 Å)"}, "shortest_distances_of_other_pairs_Å": {"La–Ni": 3.33, "La–La": 3.82, "Ni–Ni": 3.82}, "lowest_mixture_of_other_formulas": [{"formula": "La2O2(O2)", "space_group": "C2/m", "share_of_atoms": 0.36, "formation_energy_eV_per_atom": -3.24, "structure_is_by_analogy": true}, {"formula": "La4Ni3O10", "space_group": "Cmce", "share_of_atoms": 0.34, "formation_energy_eV_per_atom": -2.717, "structure_is_from": "the Materials Project"}, {"formula": "Ni7O8", "space_group": "Fm-3m", "share_of_atoms": 0.3, "formation_energy_eV_per_atom": -1.166, "structure_is_from": "our own calculations"}], "energy_above_that_mixture_meV_per_atom": -35}, "measured": ["Measured on LaNiO3 (R-3c): Sommerfeld coefficient 2.34 mJ/(K² mol of atoms) (on a single crystal).", "Measured on LaNiO3 (phase not stated): band gap 0 eV (metallic, no gap).", "Measured on LaNiO3 (R-3c): band gap 0 eV (a metal, no gap).", "Measured on LaNiO3 (perovskite, R-3c): density 7.212 g/cm³ (from unit-cell volume).", "Measured on LaNiO3 (rhombohedral, R-3c): density 7.219 g/cm³.", "Measured on LaNiO3 (R-3c): volume 11.25 Å³/atom (diffraction).", "Measured on LaNiO3 (R-3c): volume 11.30 Å³/atom (diffraction)."], "notes_on_the_results": {"notes": ["DFT reaches this structure both by itself and after a learned potential has taken the relaxation's first steps. No distortion of lower symmetry was looked for, except any that an order of spins or orbitals brings, so the crystal may be unstable against one.", "The crystal's relaxation began in space group Fmmm with 10 atoms in the primitive cell, and ended within 0.03 Å of the higher symmetry of space group I4/mcm.", "Through its 12 O, La shares faces with 6 La and 8 Ni, and corners with 12 La. Through its 6 O, Ni shares faces with 8 La, and corners with 6 Ni (Ni–O–Ni 160 to 180°).", "Another structure of this formula, a measured one (COD 1000308) in space group R-3c, lies 3 meV per atom below the crystal, which counts as a tie, and has nearly the same volume.", "Occupations of the d shells' natural orbitals, out of 1 for each spin, with U = 2.4 eV on Ni: Ni, majority 1.00 × 3, 0.85, 0.84 and minority 1.00 × 2, 0.99, 0.25, 0.24.", "The electrons with a U may settle in several states, and this is the lowest that a search found in this cell.", "It has no gap, as the valence and conduction bands overlap, by at least 0.67 eV.", "The crystal comes out as a metal with its U, which suits insulators: a U favours moments, and an order of charges or orbitals that would open a gap can be missed."]}, "run_times": {"relaxation_and_ground_state": ["The learned potential PET-OMat, first guess at the structure, which DFT may not use (10 atoms): 16 s on 4 vCPUs (Intel Xeon).", "r²SCAN+U single point, 28 runs (10 atoms): from 7 s (4×4×4 k-mesh, spin-polarised, light settings) to 51 s (4×4×4 k-mesh, spin-polarised) on 4 vCPUs (Intel Xeon), summing to 8.3 min.", "r²SCAN+U single point, 8 runs (spin-polarised): from 10 s (20 atoms, 108 k-points, light settings) to 84 s (40 atoms, 196 k-points) on 16 vCPUs, summing to 3.6 min.", "r²SCAN+U search for the lowest filling of the orbitals, 4 runs (10 atoms, 3×3×3 k-mesh, spin-polarised, light settings): 7 to 26 s each on 4 vCPUs (Intel Xeon), summing to 79 s.", "r²SCAN+U relaxation, 7 runs (spin-polarised): from 10 s (10 atoms, 5×5×5 k-mesh, 4 steps) to 1.7 min (40 atoms, 196 k-points, 4 steps) on 16 vCPUs (Intel Xeon), summing to 4.7 min.", "r²SCAN+U single point with band energies, 5 runs (10 atoms, 9×9×9 k-mesh, spin-polarised): from 15 s (bands at 280 k-points) to 61 s (bands at 1,025 k-points) on 16 vCPUs (Intel Xeon), summing to 2.1 min.", "Together these used 3.4 vCPU-hours."]}}